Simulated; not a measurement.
{"material": "amorphous Co₈₃Zr₁₀Ta₇", "nominal_atomic_percent": {"Co": 83.0, "Ta": 7.0, "Zr": 10.0}, "how_its_cells_were_made": "The learned potential PET-OMat-S 1.0 cooled 4 melts of about 100 atoms (starting temperature 1800 K) at 14 to 44 K/ps, with its pressure corrected to DFT's, to 45% of their starting temperature, and then to 300 K in a few ps. VASP, in r²SCAN at one k-point, with collinear spin from a ferromagnetic start, then relaxed each glass's atoms and volume at 0 K. So fast a quench leaves more disorder than a real glass has, and the composition may really crystallise or unmix.", "cell": "Number 1 of 4. One cell's values scatter about the glass's.", "atoms_in_the_cell": {"Co": 83, "Ta": 7, "Zr": 10}, "structure": {"method": "A learned potential's quench, relaxed in r²SCAN by VASP.", "cubic_cell_side_angstrom": 10.768, "positions_angstrom": {"Co": [[4.6, 10.08, 5.59], [9.85, 2.39, 9.09], [6.89, 9.45, 10.22], [4.76, 6.6, 8.87], [10.26, 4.63, 8.01], [0.32, 8.52, 5.56], [2.8, 8.84, 4.15], [6.06, 6.28, 5.14], [7.84, 4.52, 1.61], [8.93, 6.51, 8.25], [10.74, 0.18, 1.31], [9.55, 3.87, 5.48], [1.92, 7.57, 1.56], [5.61, 2.56, 8.15], [2.51, 3.67, 10.66], [3.79, 1.5, 0.71], [5.33, 0.72, 9.48], [3.81, 5.58, 6.5], [1.21, 1.41, 10.42], [0.35, 7.27, 7.81], [7.68, 7.93, 3.93], [4.04, 0.74, 7.3], [4.76, 9.92, 0.41], [9.48, 8.27, 9.76], [6.6, 0.35, 7.09], [5.57, 7.67, 0.31], [8.8, 4.78, 10.11], [10.6, 2.44, 6.88], [7.17, 3.07, 10.17], [0.16, 0.31, 5.72], [4.76, 4.19, 4.37], [6.67, 9.08, 2.04], [2.72, 7.75, 8.25], [8.72, 7.57, 6.01], [3.1, 10.57, 9.48], [0.4, 4.64, 3.89], [0.19, 3.81, 10.6], [1.4, 3.22, 8.48], [7.13, 7.16, 9.51], [1.35, 4.39, 6.26], [6.2, 5.29, 0.05], [10.44, 6.01, 5.9], [10.67, 8.67, 1.19], [2.04, 1.75, 6.44], [9.01, 9.83, 5.3], [3.74, 1.97, 3.11], [8.02, 5.33, 6.38], [7.71, 0.74, 2.8], [7.23, 3.93, 4.59], [4.15, 4.4, 8.81], [4.95, 3.21, 10.56], [2.13, 5.46, 8.29], [9.84, 0.04, 9.64], [6.52, 8.71, 6.02], [1.57, 5.27, 1.76], [4.13, 8.19, 2.08], [6.87, 10.33, 4.49], [0.67, 9.87, 3.67], [0.44, 2.4, 4.64], [0.92, 0.69, 8.21], [10.39, 9.43, 7.57], [5.79, 4.39, 6.6], [2.65, 0.53, 4.54], [4.22, 7.81, 6.2], [3.32, 8.25, 10.43], [10.06, 4.78, 1.8], [8.55, 1.58, 5.21], [5.23, 8.3, 4.06], [9.1, 3.14, 3.3], [3.27, 2.07, 9.05], [9.17, 0.66, 7.37], [9.06, 9.48, 2.87], [3.75, 3.98, 2.05], [9.98, 0.88, 3.38], [1.89, 6.93, 6.05], [6.48, 6.87, 7.32], [7.64, 0.9, 9.26], [6.54, 0.73, 0.72], [2.63, 3.33, 4.61], [8.61, 10.06, 0.71], [6.83, 4.9, 8.6], [3.67, 3.27, 6.8], [8.6, 5.69, 3.87]], "Ta": [[7.97, 2.92, 7.42], [7.98, 9.2, 7.99], [3.68, 5.87, 0.4], [5.0, 9.14, 8.31], [4.95, 10.68, 2.91], [2.25, 9.67, 6.72], [1.04, 9.23, 9.69]], "Zr": [[0.52, 6.31, 10.33], [9.06, 2.08, 0.81], [3.04, 6.08, 3.82], [1.3, 2.54, 2.15], [2.35, 10.24, 1.6], [8.4, 7.16, 1.08], [6.15, 2.81, 2.25], [5.56, 1.87, 5.31], [10.7, 7.23, 3.38], [5.97, 6.03, 2.61]]}}, "density": {"method": "The volume that VASP's r²SCAN gave after the learned potential's quench.", "known_error": "Against 31 measured amorphous metals it was 3% high on average, and its root-mean-square error in a change was 9%.", "g_per_cm3": 9.4}}